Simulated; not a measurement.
{"formula": "MgAl2O4", "space_group": "Cmcm", "property": "self-trapping of a carrier as a small polaron", "of": {"carrier": "electron"}, "method": {"name": "r²SCAN supercell at one k-point, searched from several distortions in PBEsol, with the carrier's self-interaction avoided by taking its energy from an orbital of the distorted, neutral cell and its forces from a run with a twentieth of it, and corrected for the cell's size", "program": "VASP 6.6.1, with our DFT code for the permittivities, and pydefect 0.10.1 for the correction", "known_error": "In 34 cases in oxides and halides, of which only three were free holes, it agreed with measurement on whether a carrier traps itself."}, "notes": ["A starting distortion around a single atom was calculated for Al, and for no other element.", "The remaining notes are on the crystal's structure and ground state.", "The gap in r²SCAN is typically 20 to 30% too narrow, by our tests."], "structure": {"cell": {"a": 2.775, "b": 9.17, "c": 9.372}, "sites": [["Mg", "4c", 0, 0.1113, 0.25], ["Al", "8f", 0, 0.3656, 0.0731], ["O", "4a", 0, 0, 0], ["O", "4c", 0, 0.4518, 0.25], ["O", "8f", 0, 0.2699, 0.6101]], "relaxed_in": "r²SCAN", "starting_structure": "a calculated one from the Open Quantum Materials Database"}, "values": {"trapping_energy_eV": 0.0}, "ground_state": {"method": "r²SCAN", "program": "our DFT code", "energy_above_hull_meV_per_atom": 97, "magnetic_order": "none"}, "notes_on_the_results": {"notes": ["The supercell has 112 atoms, and its images lie 10.7 Å apart. In that cell, at one mean-value k-point, away from Γ, VASP relaxed two starting distortions with PBEsol, in which none bound the electron, and then the likeliest that hadn't stayed localised with r²SCAN. In r²SCAN, at that k-point, the undistorted cell's lowest empty orbital is 56% on O, 32% on Al and 11% on Mg, counting only what lies within spheres about the atoms, which would miss much of it if it is s-like. The electron's level is the energy of the lowest empty orbital of the distorted, neutral cell.", "A localised electron is only metastable, and costs 0.78 eV more than a free one at the conduction-band bottom. So the trapping energy is given as 0. Its level lies 2.23 eV below that edge, and the distortion costs 3.01 eV.", "20% of its orbital is on one O, with 34% in all on two Al and 24% in all on two more O nearby. The first O's 4 bonds to Al, of 1.98 Å, change by between −0.18 and +0.28 Å, and its 2 bonds to Mg, of 2.56 Å, change by between −0.31 and +0.14 Å. The O moves 0.36 Å relative to those neighbours.", "These energies already include pydefect's correction for the cell's small size, mostly for the ions' polarisation beyond it. It lowers the electron's energy by 0.50 eV and deepens its level by 1.02 eV, but those parts depend on the supercell, and only the totals belong to the crystal. The correction uses a high-frequency permittivity of 3.0 to 3.1 by axis, and a static permittivity of 11.5 to 18.4 by axis.", "The remaining notes are on the crystal's structure and ground state.", "The crystal lies 97 meV per atom above another structure of this formula, a measured one (COD 9005807) in space group Fd-3m."]}, "run_times": {"this_property": ["Our DFT code, r²SCAN single point (14 atoms, 80 k-points): 6 s on 4 vCPUs (AMD EPYC).", "Our DFT code, r²SCAN DFPT Γ-point phonons, permittivity and Born charges with their ground state (14 atoms, 80 k-points, further k-points of its own for the field's response): 14 s on 16 vCPUs (AMD EPYC).", "pydefect, finite-size charge corrections, 2 runs: 3 to 4 s each on 4 vCPUs (Intel Xeon)."]}}